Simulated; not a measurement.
{"formula": "YIrIn5", "space_group": "P4/mmm", "property": "Bader charges", "method": {"name": "r²SCAN, with Bader's analysis of the density", "program": "our DFT code", "known_error": "In our tests on over 100 crystals, our DFT code's and VASP's mean charges of an element differed by 0.01 e in the median, and by about 0.3 e at most, in perchlorates, where our DFT code's match a calculation with all the electrons."}, "notes": ["Sites are numbered by element in the order of the structure's list, and are given only where an element's atoms differ by 0.05 e or more.", "A Bader charge is not an oxidation state: in a salt it's usually smaller, and in an alloy it also counts how the atoms share the space.", "Our own script averages the atoms' charges, and gives any maximum of the density on a bond between two like atoms of a non-metal or metalloid to those atoms.", "Electrons between the atoms, as in an electride, count as an atom's unless the density has a maximum there.", "The values leave out spin–orbit coupling."], "structure": {"cell": {"a": 4.644, "c": 7.444}, "sites": [["Y", "1a", 0, 0, 0], ["Ir", "1b", 0, 0, 0.5], ["In", "1c", 0.5, 0.5, 0], ["In", "4i", 0, 0.5, 0.3012]], "relaxed_in": "r²SCAN", "starting_structure": "a calculated one from the Open Quantum Materials Database"}, "values": {"mean_charges_e": {"Y": 1.49, "Ir": -1.37, "In": -0.02}, "charges_of_unlike_sites_e": {"In1": -0.55, "In2": 0.11}, "mean_basin_volumes_Å3": {"Y": 16.9, "Ir": 24.7, "In": 23.8}}, "ground_state": {"method": "r²SCAN", "program": "our DFT code", "energy_above_hull_meV_per_atom": 0, "magnetic_order": "none"}, "run_times": {"this_property": ["Our DFT code, r²SCAN single point with Bader charges (7 atoms, 576 k-points): 14 s on 4 vCPUs (AMD EPYC)."]}}